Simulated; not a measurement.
{"formula": "YAl2B28", "space_group": "P1", "property": "spin–orbit splittings at the band edges", "method": {"name": "r²SCAN with spin–orbit coupling", "program": "dft", "known_error": "In our tests on 11 semiconductors with no atom heavier than tellurium, r²SCAN's split-off energies were typically 5% under the measured ones (in Carrier and Wei, arXiv:cond-mat/0403409), while its gaps are usually too narrow, and its spin splittings have had only one test against measurement (Sakano et al., arXiv:1205.3005)."}, "notes": ["The bands, and so the gap, were made self-consistent with spin–orbit coupling, with no atom moved.", "But for a few atoms, the crystal's cell is nearly 2 copies of a smaller one. The smaller cell's bands and phonon branches are folded into this one's zone, so a gap may be direct, or a state or mode lie at Γ, only by that folding.", "Coordinates of k are in the reciprocal axes of the conventional cell.", "The remaining notes are on the crystal's structure and ground state.", "In an intermetallic compound, boride, carbide or silicide of a transition metal, the gap in r²SCAN can be too wide as well as too narrow."], "caution": "The crystal's structure or ground state is in some doubt; see the notes after the results.", "values": {"r²SCAN_gap_without_the_coupling_eV": 0.16, "r²SCAN_gap_with_the_coupling_eV": 0.16, "valence_top_at": "zone-boundary point k = (0.5, −0.5, 0.5)", "conduction_bottom_at": "zone-boundary point k = (0, 0.5, 0)", "valence_spin_splitting_meV": 0, "valence_spin_splitting_coefficient_α_eV_Å": "under 0.05", "conduction_spin_splitting_meV": 0, "conduction_spin_splitting_coefficient_α_eV_Å": "under 0.05"}, "structure": {"cell": {"a": 7.227, "b": 7.249, "c": 10.932, "alpha": 103.43, "beta": 100.67, "gamma": 111.29}, "sites": [["Y", "1a", -0.0007, -0.0007, -0.0007], ["Y", "1a", 0.2007, 0.4984, 0.2992], ["Al", "1a", 0.5711, 0.202, 0.6298], ["Al", "1a", 0.5949, 0.4859, 0.8881], ["Al", "1a", 0.6121, 0.7667, 0.1566], ["Al", "1a", 0.9512, 0.4698, 0.5153], ["B", "1a", 0.2022, 0.6071, 0.7824], ["B", "1a", 0.1977, 0.1057, 0.2831], ["B", "1a", 0.2022, 0.2617, 0.4455], ["B", "1a", 0.2039, 0.7635, 0.9433], ["B", "1a", 0.2198, 0.1201, 0.5576], ["B", "1a", 0.221, 0.3717, 0.806], ["B", "1a", 0.2252, 0.6204, 0.0612], ["B", "1a", 0.2236, 0.8741, 0.3079], ["B", "1a", 0.2307, 0.3756, 0.9745], ["B", "1a", 0.2351, 0.8781, 0.4747], ["B", "1a", 0.3532, 0.6162, 0.9376], ["B", "1a", 0.3562, 0.1172, 0.4334], ["B", "1a", 0.3682, 0.2854, 0.7178], ["B", "1a", 0.3751, 0.689, 0.6929], ["B", "1a", 0.3826, 0.5296, 0.5379], ["B", "1a", 0.3749, 0.1906, 0.193], ["B", "1a", 0.3779, 0.0287, 0.0335], ["B", "1a", 0.3763, 0.7958, 0.2231], ["B", "1a", 0.399, 0.2901, 0.0582], ["B", "1a", 0.4045, 0.7935, 0.5598], ["B", "1a", 0.5198, 0.5296, 0.6877], ["B", "1a", 0.5131, 0.0292, 0.1907], ["B", "1a", 0.5603, 0.1982, 0.9757], ["B", "1a", 0.5602, 0.453, 0.2287], ["B", "1a", 0.5622, 0.9493, 0.728], ["B", "1a", 0.5707, 0.7035, 0.4811], ["B", "1a", 0.5683, 0.1862, 0.8172], ["B", "1a", 0.5723, 0.698, 0.3217], ["B", "1a", 0.6196, 0.7907, 0.9684], ["B", "1a", 0.6312, 0.7819, 0.8066], ["B", "1a", 0.6248, 0.2897, 0.4677], ["B", "1a", 0.6308, 0.033, 0.0595], ["B", "1a", 0.6421, 0.5354, 0.5614], ["B", "1a", 0.6282, 0.2814, 0.3093], ["B", "1a", 0.6754, 0.4516, 0.0978], ["B", "1a", 0.6866, 0.9552, 0.5987], ["B", "1a", 0.7911, 0.1907, 0.2289], ["B", "1a", 0.8025, 0.6964, 0.7294], ["B", "1a", 0.8145, 0.4556, 0.2538], ["B", "1a", 0.8222, 0.6888, 0.0691], ["B", "1a", 0.8188, 0.2937, 0.0945], ["B", "1a", 0.8219, 0.192, 0.5659], ["B", "1a", 0.8234, 0.9557, 0.7515], ["B", "1a", 0.829, 0.7963, 0.5951], ["B", "1a", 0.8414, 0.3679, 0.8488], ["B", "1a", 0.8388, 0.8665, 0.3533], ["B", "1a", 0.9608, 0.1072, 0.3129], ["B", "1a", 0.9678, 0.6113, 0.8126], ["B", "1a", 0.9715, 0.1093, 0.4802], ["B", "1a", 0.9734, 0.3659, 0.7272], ["B", "1a", 0.9759, 0.6096, 0.9792], ["B", "1a", 0.9736, 0.865, 0.23], ["B", "1a", 0.9944, 0.2223, 0.8417], ["B", "1a", 0.9923, 0.7235, 0.3434], ["B", "1a", 0.9961, 0.3803, 0.0039], ["B", "1a", 0.9971, 0.878, 0.5039]], "relaxed_in": "r²SCAN", "starting_structure": "a guess, made by putting other elements into another crystal's structure, and relaxing or resizing it with learned potentials"}, "ground_state": {"method": "r²SCAN", "program": "dft", "energy_above_hull_meV_per_atom": 0, "magnetic_order": "none"}, "notes_on_the_results": {"notes": ["Without the coupling, neither edge is a threefold level that lies clear of the other bands, so no split-off energy is given.", "Spins at the valence edge: the band's two branches lie within 1 meV of each other. Near the zone-boundary point k = (0.5, −0.5, 0.5) they have no splitting that is linear in k, or one with a coefficient under 0.05 eV Å. The fit gives about 0.017, which is too small to be resolved here.", "Spins at the conduction edge: the band's two branches lie within 1 meV of each other. Near the zone-boundary point k = (0, 0.5, 0) they have no splitting that is linear in k, or one with a coefficient under 0.05 eV Å. The fit gives about 0.029, which is too small to be resolved here.", "The remaining notes are on the crystal's structure and ground state.", "The crystal's relaxation moved far from the starting structure."]}, "run_times": {"this_property": ["r²SCAN+SOC single point with band energies (62 atoms, 48 k-points, with a search for the band edges over many further k-points): 3.4 min on 16 vCPUs (AMD EPYC)."]}}